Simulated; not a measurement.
{"formula": "NaBaH", "space_group": "P4/nmm", "property": "electric field gradients and quadrupole couplings", "method": {"name": "r²SCAN+rVV10", "program": "dft", "known_error": "In our tests on 74 crystals, 83 quadrupole couplings of various elements lay typically 10% from the measured ones, and within 25% four times in five, though small ones can be far off."}, "notes": ["The gradients are for atoms at rest. Vzz is the tensor's principal value of largest size. A coupling is the size of eQVzz/h, for the isotope's tabulated quadrupole moment Q (Stone, IAEA, INDC(NDS)-0833, 2021).", "Our tests had no ²H."], "caution": "Some of these results are doubtful; see the notes after them.", "values": {"sites": {"Na": {"Vzz_1e21_V_per_m2": -0.12, "asymmetry": 0.0, "Vzz_axis": "along c", "isotope": "23Na", "quadrupole_coupling_size_MHz": 0.306, "highest_NQR_line_MHz": 0.153}, "Ba": {"Vzz_1e21_V_per_m2": 1.19, "asymmetry": 0.0, "isotope": "137Ba", "quadrupole_coupling_size_MHz": 6.81, "highest_NQR_line_MHz": 3.4}, "H": {"Vzz_1e21_V_per_m2": -0.04, "asymmetry": 0.0, "isotope": "2H", "quadrupole_coupling_size_MHz": 0.0029, "highest_NQR_line_MHz": 0.0022}}}, "structure": {"origin_choice": 2, "cell": {"a": 4.486, "c": 10.165}, "sites": [["Na", "2c", 0.25, 0.25, 0.4181], ["Ba", "2c", 0.25, 0.25, 0.8631], ["H", "2a", 0.75, 0.25, 0]], "relaxed_in": "r²SCAN+rVV10", "starting_structure": "a calculated one, made by putting other elements into a structure from the Materials Project or the Crystallography Open Database and relaxing it with the learned potential PET-OMat"}, "ground_state": {"method": "r²SCAN+rVV10", "program": "dft", "energy_above_hull_meV_per_atom": 5, "magnetic_order": "none"}, "notes_on_the_results": {"notes": ["At Ba and H, a coarser mesh of k-points may change the gradient by up to a quarter, or by 0.04 × 10²¹ V/m² where it is small.", "The remaining notes are on the crystal's structure and ground state.", "The crystal's relaxation began in space group C2/m with 6 atoms in the primitive cell, and ended within 0.03 Å of the higher symmetry of space group P4/nmm."]}, "run_times": {"this_property": ["r²SCAN+rVV10 single point with electric field gradients (6 atoms, 1,960 k-points): 12 s on 16 vCPUs (Intel Xeon).", "r²SCAN+rVV10 single point with electric field gradients (6 atoms, 968 k-points): 26 s on 4 vCPUs (Intel Xeon).", "Together these used 4.9 vCPU-minutes."]}}